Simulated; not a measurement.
{"step": "cyclo[CH(O)CHCH2CH2CHCH]* → chd* + O*", "abbreviations": {"chd": "1,3-cyclohexadiene, C6H8"}, "face": "Ir(100)", "about": "Part of a network of reactions for the thermal atomic layer deposition of Ir on itself. The slab was cut from the crystal at rev-vdW-DF2's lattice (a = 3.859 Å), and is 7.7 Å thick, with its lowest 60% of atoms held. In rev-vdW-DF2 its surface energy is 22% above that of the lowest face that was tried, (111). In rev-vdW-DF2's tests of this slab with Cl, CO and an adatom, a finer k-mesh than the energies' moved an energy of adsorption by up to 0.009 eV (0.5%), a wider cell (where the site was the same) by 0.02 eV (0.9%), and more held layers by 0.06 eV (3.3%), where the percentages are of those energies' mean size. This face is as it was cut. A real clean Ir(100) takes on a denser, nearly hexagonal top layer, which many adsorbates undo, and which wasn't calculated.", "method": "Plane-wave PAW DFT in our DFT code. rev-vdW-DF2 made the structures and vibrations, from starts that learned potentials proposed, and r²SCAN+rVV10, optB88-vdW and RPBE are single points on those structures. optB88-vdW is close kin to rev-vdW-DF2, so their agreement shows little, and RPBE has no dispersion, so it binds large fragments too weakly. A star marks what is adsorbed. Each fragment is alone in its cell on a clean face, where a film that grows is crowded and rough. Energies are electronic, with no zero-point energy unless they say so. The slab is Ir80, with its lowest 48 atoms held, in a cell of 1.19 nm² by 25 Å, with a dipole correction. Its k-mesh is 2×2 shifted for structures and 3×3 shifted for energies, which are extrapolated from a Gaussian smearing of 0.2 eV. Each energy had a search for lower electronic states. rev-vdW-DF2's also tested for a magnet, and the other methods have spin only where it found one. Wavenumbers are with the slab held still, so by the reduced mass the stretch of a bond to one of its atoms is too low, by up to about half where that atom is much the lighter. Reactants and products are each at their lowest found, and apart, from runs that aren't among those timed here. Atoms count as bonded within 1.22 times the sum of their covalent radii plus 0.1 Å, and hollows of different stacking aren't told apart.", "search": "The learned potential PET-MAD began 18 scans and 40 guesses with the bonds half made, and refined the lowest, which it also tried at 24 other places. Another learned potential climbed from 32 copies of the lowest tops. DFT tried 2 of the lowest paths, and a lower one may exist. Moves between sites and conformers are taken to be faster than the step. One calculator jumped between all these structures, which is the likely cause of any warning on its trajectory's energy.", "known_errors": ["Against 15 barriers of small molecules on Ru, Rh, Ir and NiAl, derived from measurements (three are those of functionals that match molecular beams, one of them RPBE), the mean absolute error was 0.41 eV (46% of the mean size) in rev-vdW-DF2, 0.50 (55%) in r²SCAN+rVV10, 0.35 (39%) in optB88-vdW and 0.16 (18%) in RPBE. On average rev-vdW-DF2 put the 7 from the gas 0.56 eV (77%) too low, the 5 splittings on the surface 0.29 eV (31%) too low and the 3 recombinations 0.28 eV (22%) too high. In rev-vdW-DF2, 29 differences between them of over 0.2 eV (0.87 on average) were 58% off, and 86% had the right sign. So rev-vdW-DF2 missed our pass mark (0.2 eV and 25%, with differences under 50% off and 85% right in sign). RPBE met it. Trends between faces are barely tested. No measured case had a halogen, a precursor or a large ligand, or was on Mo or a silicide.", "A random 162 steps were searched again on PET-MAD alone, about three times as hard and from another seed. In rev-vdW-DF2 its top was over 0.1 eV lower (about 14% of a typical barrier) in 24, and that much higher in 11. Only 10 of the lower ones were converged saddles that lead to the products, and those were at most 0.5 eV lower.", "As a test of the program alone, VASP made r²SCAN+rVV10 single points on the same structures for 1099 steps of smaller fragments without spin. Its barriers differed from our DFT code's by a mean 0.004 eV (0.6% of their mean size), and by at most 0.03."], "outcome": "The top is a saddle that was converged on DFT's forces, with a negative curvature along its mode. DFT relaxations from its two sides gave the structures before and after it. Those could stop at 0.05 eV/Å, so either may be a shelf and no true minimum.", "top_above_the_reactants_eV": {"rev-vdW-DF2": 0.91, "r²SCAN+rVV10": 1.03, "optB88-vdW": 0.92, "RPBE": 0.98, "range": "0.12 eV, 12% of their mean size (0.12 eV without RPBE)"}, "reaction_energy_eV": {"rev-vdW-DF2": -0.45, "r²SCAN+rVV10": -0.4, "optB88-vdW": -0.42, "RPBE": -0.51, "range": "0.11 eV, 25% of their mean size (0.05 eV without RPBE)", "signs": "agree"}, "rates": {"about": "By transition-state theory, at kT/h over the highest in free energy of the top and the two sides, with no tunnelling, diffusion or count of equivalent paths. Where two fragments meet, a constant is per site, and is to be multiplied by both coverages. The adsorbate's atoms vibrate harmonically on a rigid slab, with imaginary modes and those under 50 cm⁻¹ raised to that, which understates the entropy of what is loosely bound.", "°C": [200, 300, 400], "forward": {"rev-vdW-DF2_zero_point_change_to_the_top_eV": -0.13, "rev-vdW-DF2_prefactor_over_the_top_at_300_°C_per_s": "6.6e+12", "log10_rate_constant_per_s": {"rev-vdW-DF2": [4.4, 5.9, 7.0], "r²SCAN+rVV10": [3.1, 4.9, 6.1], "optB88-vdW": [4.3, 5.9, 7.0], "RPBE": [3.7, 5.3, 6.5], "range": [1.3, 1.0, 0.9], "range_without_RPBE": [1.3, 1.0, 0.9]}}, "backward": {"rev-vdW-DF2_zero_point_change_to_the_top_eV": -0.04, "rev-vdW-DF2_prefactor_over_the_top_at_300_°C_per_s": "1.8e+12", "log10_rate_constant_per_s": {"rev-vdW-DF2": [-1.7, 0.7, 2.5], "r²SCAN+rVV10": [-2.5, 0.1, 1.9], "optB88-vdW": [-1.6, 0.9, 2.6], "RPBE": [-3.1, -0.4, 1.5], "range": [1.5, 1.3, 1.1], "range_without_RPBE": [0.9, 0.8, 0.7]}}}, "in_rev-vdW-DF2": {"apart": {"cyclo[CH(O)CHCH2CH2CHCH]*": "O to 2 Ir; C to 1 Ir (×3)", "chd*": "C to 1 Ir (×4)", "O*": "O to 2 Ir"}, "along_the_path": {"before": {"eV_against_the_top_on_the_structures_mesh": -0.91, "parting_O1–C2_Å": 1.45, "bonded": "O to 2 Ir; C to 1 Ir (×3)"}, "top": {"eV_against_the_top_on_the_structures_mesh": 0.0, "parting_O1–C2_Å": 2.01, "bonded": "O to 2 Ir; C to 1 Ir (×3); H to 1 Ir"}, "after": {"eV_against_the_top_on_the_structures_mesh": -1.41, "parting_O1–C2_Å": 2.94, "bonded": "O to 2 Ir; C to 1 Ir (×4); H to 1 Ir"}}, "at_the_top": {"bonds_to_the_slab_Å": {"O1–Ir(s)": [1.99, 2.01], "C4–Ir(s)": [2.12], "C6–Ir(s)": [2.24], "H10–Ir(s)": [1.92], "C14–Ir(s)": [2.14]}, "own_bonds_Å": {"C2–C4": 1.46, "C4–C6": 1.53, "C6–C8": 1.53, "C8–H10": 1.16, "C8–C11": 1.53, "C2–C14": 1.47, "C11–C14": 1.54}, "bader_charge_e": -0.68, "bader_charges_e": {"O1": -0.77, "C2": 0.1, "C4": -0.11, "C6": -0.1, "C8": 0.02, "C11": 0.05, "C14": -0.09}, "work_function_eV": {"clean": 5.81, "with_it": 4.73}, "d_band_centre_of_the_bonded_atoms_when_clean_eV": -2.02, "largest_move_of_a_slab_atom_Å": 0.11, "wavenumbers_cm-1": "357i 117 140 175 233 268 362 367 409 421 471 497 515 592 686 737 820 856 865 903 929 968 1000 1020 1060 1068 1086 1120 1142 1206 1249 1273 1297 1322 1337 1389 1423 2231 2876 2940 2970 2973 2984 3001 3015", "structure_Å": "O1 0.00 0.00 1.47; C2 1.76 0.08 2.44; H3 1.08 0.24 3.28; C4 2.66 1.18 2.10; H5 2.39 2.14 2.56; C6 4.17 0.94 2.08; H7 4.65 1.78 2.60; C8 4.64 -0.42 2.60; H9 5.38 -0.26 3.40; H10 5.33 -0.97 1.85; C11 3.57 -1.41 3.02; H12 3.30 -1.24 4.08; H13 3.95 -2.44 2.95; C14 2.27 -1.28 2.19; H15 1.56 -2.05 2.51; Ir(s) -0.28 -1.44 0.09; Ir(s) -0.30 1.41 0.08; Ir(s) 2.45 1.36 0.00; Ir(s) 5.11 1.32 0.09; Ir(s) 5.20 -1.44 0.00; Ir(s) 2.47 -1.45 0.06"}}, "run_times": ["a search for a fragment's poses with the learned potential PET-MAD (95 atoms): 535 s on 16 vCPUs (AMD EPYC).", "a search for a step's saddles with the learned potential PET-MAD (95 atoms): 1,112 s on 16 vCPUs (AMD EPYC).", "rev-vdW-DF2 search for a saddle and its ends in our DFT code, with the learned potential PET-MAD choosing the steps (95 atoms): 1,485 s on 16 vCPUs (AMD EPYC).", "rev-vdW-DF2 relaxation of a slab in our DFT code (80 atoms): 58 s on 16 vCPUs (Intel Xeon).", "rev-vdW-DF2 single point on a slab in our DFT code, with a search for lower electronic states, 3 runs (80 to 95 atoms): 29 to 641 s each on 16 vCPUs (AMD EPYC).", "r²SCAN+rVV10 single point on a slab in our DFT code, with a search for lower electronic states, 2 runs (80 to 95 atoms): 193 to 255 s each on 16 vCPUs (AMD EPYC).", "optB88-vdW single point on a slab in our DFT code, with a search for lower electronic states, 2 runs (80 to 95 atoms): 49 to 85 s each on 16 vCPUs (AMD EPYC).", "RPBE single point on a slab in our DFT code, with a search for lower electronic states, 2 runs (80 to 95 atoms): 56 to 114 s each on 16 vCPUs (AMD EPYC, Intel Xeon).", "searches for saddles and their ends with a learned potential, and not DFT (95 atoms): 18 s on one shared H100.", "rev-vdW-DF2 force constants of an adsorbate by finite differences in our DFT code, 3 runs (95 atoms): 660 to 2,122 s each on 16 vCPUs (Intel Xeon)."]}